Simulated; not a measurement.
{"formula": "Pd2AuZn", "space_group": "Fm-3m", "property": "Bader charges", "method": {"name": "r²SCAN, with Bader's analysis of the density", "program": "our DFT code", "known_error": "In our tests on over 100 crystals, our DFT code's and VASP's mean charges of an element differed by 0.01 e in the median, and by about 0.3 e at most, in perchlorates, where our DFT code's match a calculation with all the electrons."}, "notes": ["A Bader charge is not an oxidation state: in a salt it's usually smaller, and in an alloy it also counts how the atoms share the space.", "Our own script averages the atoms' charges, and gives any maximum of the density on a bond between two like atoms of a non-metal or metalloid to those atoms.", "Electrons between the atoms, as in an electride, count as an atom's unless the density has a maximum there.", "The values leave out spin–orbit coupling."], "values": {"mean_charges_e": {"Pd": -0.15, "Au": -0.27, "Zn": 0.57}, "mean_basin_volumes_Å3": {"Pd": 16.0, "Au": 17.6, "Zn": 11.6}}, "structure": {"cell": {"a": 6.253}, "sites": [["Pd", "8c", 0.25, 0.25, 0.25], ["Au", "4a", 0, 0, 0], ["Zn", "4b", 0.5, 0.5, 0.5]], "relaxed_in": "r²SCAN", "starting_structure": "a calculated one from the Materials Project"}, "ground_state": {"method": "r²SCAN", "program": "our DFT code", "energy_above_hull_meV_per_atom": 51, "magnetic_order": "none"}, "notes_on_the_results": {"notes": ["The remaining notes are on the crystal's structure and ground state.", "The crystal lies 51 meV per atom above another structure of this formula, one from Alexandria in space group P4/mmm."]}, "run_times": {"this_property": ["Our DFT code, r²SCAN single point with Bader charges (4 atoms, 15×15×15 k-mesh): 17 s on 4 vCPUs (Intel Xeon)."]}}